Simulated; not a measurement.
{"formula": "Ca4Ga2Si5", "space_group": "P2/m", "property": "orbital make-up of the electronic states", "method": {"name": "r²SCAN, with Löwdin's projections of the states", "program": "our DFT code", "known_error": "In our tests on 61 crystals, our DFT code and VASP agreed within 0.05 eV on a centre and 1 point on a share nine times in ten, but another choice of orbitals often changes a share by 10 to 60% of itself, and typically moves a centre by 0.1 eV, or by 0.3 for an early metal's d and 0.7 for a metal's p."}, "notes": ["Our DFT code projects the states on free atoms' orbitals, made orthogonal by Löwdin's method, and our own script averages over energy, so counts and shares are approximate.", "A shell's centre is the mean energy of the middle 80% of its filled states, over all its element's atoms, and its marks are the means around their 10% and 90% points. Its count includes its share of the bonds, so a formally empty shell has one too.", "Energies are from the Fermi level, and states are counted down to −17 eV. A shell may have gaps between its marks, so its centre is a mean and needn't be a level. Weight in a distant band can pull a mark far out, and the centre too.", "Densities of states are of both spins, and are converged to about 5%, except beside narrow peaks and in dips. Those at the Fermi level are averaged over about 0.1 eV, so beside a steep edge they take in its tail.", "The rest of the states lies in shells that aren't named, such as most elements' outer s, or in no orbital, as between the atoms. Most metals' empty p shells aren't projected on, so their neighbours' counts and shares take in part of that weight.", "The empty d shell of Ca is projected on for the shares, and not for the counts.", "The d shell of Ca is wide enough to take in part of the neighbours' states, so its weight at the Fermi level can be too high."], "values": {"filled_shells": {"Ga 4s": {"electrons_per_atom": 1.1, "centre_eV": -7.41, "lower_mark_eV": -10.2, "upper_mark_eV": -3.5}, "Ga 4p": {"electrons_per_atom": 2.7, "centre_eV": -3.18, "lower_mark_eV": -8.2, "upper_mark_eV": -0.7}, "Si 3p": {"electrons_per_atom": 3.3, "centre_eV": -2.76, "lower_mark_eV": -6.8, "upper_mark_eV": -0.8}}, "states_at_the_fermi_level_per_eV_per_atom": 0.25, "mean_states_per_eV_per_atom_in_ranges_from_the_fermi_level": {"−1.5 to 0 eV": 0.41, "−0.3 to 0 eV": 0.3, "0 to 0.3 eV": 0.25, "0 to 1.5 eV": 0.34}, "shares_at_the_fermi_level_percent": {"Si 3p": 42, "Ca 3d": 31, "Ga 4p": 14, "Ga 4s": 1, "the rest": 12}, "states_at_the_fermi_level_per_eV_per_atom_of_its_element": {"Ca 3d": 0.22, "Ga 4s": 0.012, "Ga 4p": 0.19, "Si 3p": 0.23}}, "structure": {"cell": {"a": 6.908, "b": 4.44, "c": 7.849, "beta": 92.68}, "sites": [["Ca", "2m", 0.2306, 0, 0.3615], ["Ca", "2m", 0.2649, 0, 0.8685], ["Ga", "2n", 0.4198, 0.5, 0.6293], ["Si", "1b", 0, 0.5, 0], ["Si", "2n", 0.0747, 0.5, 0.6451], ["Si", "2n", 0.3882, 0.5, 0.1089]], "relaxed_in": "r²SCAN", "starting_structure": "a calculated one from the Alexandria database"}, "ground_state": {"method": "r²SCAN", "program": "our DFT code", "energy_above_hull_meV_per_atom": 98, "magnetic_order": "none"}, "notes_on_the_results": {"notes": ["Within 1.5 eV of the Fermi level the density of states, per eV and atom and averaged over about 0.1 eV, is highest (0.49) at −1.30 eV. Within 1.5 eV of the Fermi level it is lowest (0.25) at +0.15 eV."]}, "run_times": {"this_property": ["Our DFT code, r²SCAN single point with density of states, 2 runs (11 atoms, 200 k-points, 1,350-point k-mesh for the density of states): 26 to 28 s each on 16 vCPUs (AMD EPYC).", "Of these, the runs added for the analysis of the shells (methods run: r²SCAN) used 6.9 vCPU-minutes.", "Of these, the runs added for the analysis of the Fermi level (methods run: r²SCAN) used 7.5 vCPU-minutes.", "A calculation may also rest on runs that weren't added for it."]}}